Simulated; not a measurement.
{"formula": "Sc2CBi", "space_group": "R-3m", "property": "optical response and colour of a metal", "method": {"name": "r²SCAN", "program": "dft", "known_error": "In our tests on 21 metals, its reflectance near 633 nm missed the measured one by 4 percentage points in the median, but by 19 to 28 in copper, TiN and AuAl₂, and in an earlier test by 38 in VN."}, "notes": ["The spectrum is that of independent particles, without local fields or spin–orbit coupling. The free electrons' damping isn't calculated, but taken as 0.1 eV. The transitions between bands are smeared by 0.1 eV, and their lifetimes, which would smooth peaks and dips, are left out.", "The lowest plasmon is taken as the first energy at which ε₁ rises through zero with an ε₂ under 2, or under 5 if that zero is sharp. The strongest peak of energy loss can lie far higher. Over 8 eV ε₁ often grazes zero, so the plasmon can be many eV wide, and another zero could have counted. Its energy hasn't been tested against measurement."], "caution": "The crystal's structure or ground state is in some doubt; see the notes after the results.", "values": {"unscreened_plasma_energy_of_free_electrons_eV": 4.29, "least_unscreened_plasma_energy_over_polarisations_eV": 1.29, "polarisation_of_plasmon_and_onset": "across c", "lowest_plasmon_eV": 13.61, "interband_onset_eV": null, "reflectance_percent": {"450 nm": 49, "550 nm": 50, "633 nm": 50, "650 nm": 50}, "permittivity_at_633_nm": {"ε1": 1.2, "ε2": 13}, "interband_ε2": {"0.5 eV": 35, "0.75 eV": 32, "1 eV": 34, "1.25 eV": 28, "1.5 eV": 12, "2 eV": 12, "3 eV": 11, "5 eV": 8.4}, "colour_CIELAB": {"L*": 76, "a*": -1, "b*": 1, "C*": 1}, "sunlight_absorbed_by_an_opaque_piece_percent": 45, "daylight_through_a_10_nm_film_percent": 30, "width_of_hyperbolic_range_eV": 0.25, "absorption_of_a_small_sphere_in_water_um2_per_um3": {"400 to 700 nm": 17, "700 to 1350 nm": 4.5}, "mean_interband_ε2_from_800_to_2500_nm": 28}, "structure": {"cell": {"a": 3.452, "c": 21.949}, "sites": [["Sc", "6c", 0, 0, 0.2798], ["C", "3a", 0, 0, 0], ["Bi", "3b", 0, 0, 0.5]], "relaxed_in": "r²SCAN", "starting_structure": "a calculated one from the Alexandria database"}, "ground_state": {"method": "r²SCAN", "program": "dft", "energy_above_hull_meV_per_atom": 10, "magnetic_order": "none"}, "notes_on_the_results": {"notes": ["A reflectance is a flat surface's at normal incidence, and the colour is that of its mirror reflection in daylight. They and ε are means over polarisations. The film is free-standing, and the sunlight is AM1.5G. The sphere is far smaller than the wavelength, and a value for a range is a mean over photon energy.", "The crystal is so anisotropic that the film is calculated from the whole tensor of ε, and not from its mean. The film's value is the daylight that passes through flat grains which are much wider than the wavelength, averaged over all their orientations, for unpolarised light that falls face on. A single crystal 10 nm thick would pass 26 to 34%, depending on its orientation. A film whose grains are far smaller than its thickness would pass 31%, by Bruggeman's effective medium. We haven't tested either model of the grains against a measured film, and grains of a size between them can give a value outside both.", "The free electrons' plasma energy is 4.29 eV (5.2 across c and 1.3 along c). The plasmon is given for light polarised across c, where the crystal conducts best. That polarisation's ε₁ first rises through zero at 3.79 eV, but with an ε₂ of 7.3 that is too damped to count as a plasmon. The lowest zero that is sharp, or has little loss, is the plasmon at 13.61 eV.", "Up to 8 eV, the mean ε₂ of the transitions between bands has local peaks of 13 at 4.4 eV and 6.1 at 7.4 eV. For light polarised across c, the ε₂ of the transitions between bands is already over 1 at 0.3 eV, the lowest energy that is looked at, so no onset is given. A clear window, in which it stays under 1 just above the plasmon, is looked for only where the plasmon lies under 5 eV.", "At 633 nm, by axis, ε is −4.8 + 15i across c and 13 + 7.5i along c. Depending on the polarisation, it reflects 56% across c and 36% along c, a contrast of 20 points.", "The absorption of a small sphere of it in water has no strong, clear peak between 0.5 and 5 eV, but rises to 65 μm² per μm³ by 5 eV. The sphere's plasmon needs ε₁ near −3.5 and a small ε₂.", "From 1.34 eV to 1.59 eV the crystal is hyperbolic: ε₁ is negative for one polarisation and positive for another, and in both larger in size than ε₂. The loss matters least at 1.48 eV, where ε is −21 + 16i across c and 13 + 6.9i along c. Its lower end is set by the negative ε₁, and just beyond it ε is −29 + 29i across c. Its upper end is set by the negative ε₁, and just beyond it ε is −13 + 13i across c.", "The remaining notes are on the crystal's structure and ground state.", "The crystal lies 10 meV per atom above another structure of this formula, one from OQMD in space group P6_3/mmc."]}, "run_times": {"this_property": ["r²SCAN single point with independent-particle optics (4 atoms, 800 k-points, 55 bands, k·p interpolation between the k-points): 34 s on 4 vCPUs (AMD EPYC)."]}}